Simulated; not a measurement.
{"material": "NbRh₃ on AlGaN₂(10-10)", "family": "contacts to nitride semiconductors", "design": {"semiconductor": "AlGaN2", "face": "(10-10)", "contact": "NbRh3"}, "name": "NbRh₃ on AlGaN₂(10-10)", "semiconductor": "AlGaN2", "semiconductor_face": "(10-10)", "contact": "NbRh3", "contact_structure": "relaxed from COD 1539040", "contact_space_group": "Pm-3m", "spin": "none, so any magnetic order is left out", "terminating_element": null, "segregated_element": null, "method": "Periodic cells of alternating semiconductor and contact, each with two interfaces and its own orientation of the contact, which takes the strain. The learned potential PET-MAD chose each cell's endings and arrangement. Our DFT code then relaxed all but the semiconductor's middle in r²SCAN (PAW, 480 eV). A barrier joins r²SCAN's Fermi level to the bulk's HSE06 band edges through the electrostatic potential in that middle, with spin–orbit coupling in the valence edge. It is the named face's, and the interface energy is the mean of that face's and the opposite one's. The interface energy is against the bulk semiconductor and the strained contact, whose strain energy is the learned potential's, at the chemical potentials given, which are in the middle of any range that is left free, and against the pure element for any added atoms. That with no reservoir has each cell at the potentials that favour it least, of those that the two crystals allow with the difference between the two mixed elements held as given. A relaxation has settled once its forces are under 0.12 eV/Å and the next step promises under 0.03 eV, or once they are under 0.35 eV/Å and two steps have gained under 0.03 eV.", "check_against_measurements": {"summary": "This method failed its comparison with measurements on such contacts. Against published electron barriers of 13 contacts on GaN and AlN, it was 1.16 eV off (root mean square), though studies of n-type and p-type layers differ by more than that among themselves. Within one study, the difference between two contacts was 1.00 eV off, which is worse than the 0.42 eV of predicting none. AlGaN₂, BN, most compounds and interface energies are unchecked. That comparison came before the search was made to favour stoichiometric faces, and a rerun of most of its cases was still worse than predicting none. The calculated gaps of GaN and AlN are 3.15 and 5.61 eV, against a measured 3.43 (Liu et al., MRS Proceedings) and 6.02 (Physical Review B 82, 075208, 2010). So these values are this method's, and aren't known to be a real contact's.", "properties": {}}, "notes": ["with one cell, the barrier is that of the arrangement found, and another search could give a different one", "this face is nonpolar, but the ordered crystal's two sides differ, so the barrier is one side's, and is rough, as the potential's slope in the semiconductor's middle is followed in a straight line to the face", "every interface is clean and at 0 K; the search lets the outer 3 to 4 Å of each crystal mix, which for a reactive metal can take up most or all of the contact, as that may be only 11 Å thick", "the search is short and can miss the lowest arrangement, and the barriers have no image lowering or band bending", "the k-mesh is shifted to leave out the zone's centre, so states at a band's very edge aren't sampled; a negative barrier means that the Fermi level lies in the band, and its size is rough", "VASP supplied the band edges' small steps from the k-mesh to the true extrema, and the spin–orbit shift", "the two mixed elements' chemical potentials differ as the energies of formation of AlN and GaN do, or as nearly as the contact allows", "in choosing the cells, any more or less N than a stoichiometric face has was priced at whichever end of the semiconductor's range of chemical potentials favours it least", "AlGaN₂ is an ordered crystal, which stands for the alloy with equal parts"], "electron_barrier_eV": 1.86, "hole_barrier_eV": 2.32, "hse06_band_gap_eV": 4.18, "interface_energy_J_per_m2": 2.1, "interface_energy_with_no_reservoir_J_per_m2": 2.42, "values_are": "means over the cells", "cells_without_a_result": 0, "barrier_standard_error_eV": 0.27, "barrier_standard_error_is": "from the 0.27 eV by which such a contact's cells usually scatter", "chemical_potentials_against_the_elements_eV": {"Al": -2.6, "Ga": -0.65, "N": -0.65, "Nb": -1.15, "Rh": -0.38}, "cells": [{"contact_face": "(111)", "contact_strains_percent": [-0.4, -6.8], "area_angstrom2": 48.1, "formula": "Al27Ga30N57Nb13Rh34", "electron_barrier_eV": 1.86, "hole_barrier_eV": 2.32, "interface_energy_J_per_m2": 2.1, "rough_electron_barrier_at_the_opposite_face_eV": 1.44, "k_mesh": [6, 4, 1], "largest_force_eV_per_angstrom": 0.107, "relaxation_settled": true, "thickest_mixed_layer_angstrom": 0.0, "contact_atoms": 47, "contact_atoms_over_3.6_angstrom_from_the_semiconductors": 32, "structure_from_the_learned_potential": {"lattice_angstrom": [[0.0, 5.098, 0.0], [-9.436, 0.0, 0.0], [-0.124, 0.363, 40.483]], "species": ["Rh", "Nb", "Rh", "Nb", "Rh", "Rh", "Rh", "Rh", "Rh", "Rh", "Rh", "Rh", "Rh", "Nb", "Nb", "Ga", "Ga", "Ga", "N", "N", "N", "N", "N", "N", "Al", "Al", "Al", "Ga", "N", "Ga", "N", "N", "Ga", "N", "Al", "N", "Al", "N", "Al", "N", "N", "N", "Ga", "Ga", "Ga", "Al", "N", "Al", "N", "Al", "N", "Ga", "N", "Ga", "N", "Ga", "N", "Al", "N", "Al", "N", "Al", "N", "Ga", "N", "Ga", "N", "Ga", "N", "Al", "N", "Al", "N", "Al", "N", "Ga", "N", "Ga", "N", "Ga", "N", "Al", "N", "Al", "N", "Al", "N", "Ga", "N", "Ga", "N", "Ga", "N", "Al", "N", "Al", "N", "Al", "N", "Ga", "N", "Ga", "N", "Ga", "N", "Al", "Al", "Al", "N", "N", "N", "N", "Ga", "N", "N", "Ga", "Ga", "Al", "N", "Al", "Al", "N", "N", "N", "N", "N", "Ga", "Ga", "Ga", "Nb", "Nb", "Nb", "Rh", "Rh", "Rh", "Rh", "Rh", "Rh", "Rh", "Rh", "Rh", "Rh", "Nb", "Rh", "Nb", "Rh", "Rh", "Rh", "Rh", "Nb", "Nb", "Rh", "Rh", "Rh", "Rh", "Rh", "Rh", "Nb", "Nb", "Rh", "Rh"], "cartesian_positions_angstrom": [[-1.354, 2.644, -17.608], [-6.167, 2.501, -17.602], [-8.459, 3.826, -17.608], [-1.454, 0.128, -17.546], [-3.732, 3.936, -17.448], [-3.854, 1.355, -17.348], [-8.504, 1.262, -17.133], [-6.157, 5.017, -16.762], [-0.441, 3.859, -15.46], [-2.391, 2.256, -15.335], [-4.862, 2.992, -15.222], [-7.508, 2.921, -15.237], [-7.831, 0.383, -14.518], [-4.877, 0.421, -14.45], [-1.541, 0.427, -14.155], [-9.268, 2.754, -13.308], [-3.278, 3.116, -13.257], [-6.261, 2.633, -13.183], [-3.251, 5.161, -13.154], [-6.23, 0.599, -13.075], [-9.414, 0.821, -13.037], [-9.417, 3.273, -11.427], [-6.289, 3.211, -11.362], [-3.166, 3.154, -11.332], [-9.407, 0.056, -11.321], [-6.301, 5.098, -11.299], [-3.166, 5.065, -11.262], [-1.546, 2.54, -10.492], [-1.574, 0.58, -10.446], [-7.875, 2.556, -10.454], [-4.729, 0.56, -10.412], [-7.854, 0.599, -10.413], [-4.732, 2.509, -10.421], [-1.567, 3.204, -8.669], [-1.568, 5.1, -8.614], [-7.866, 3.213, -8.645], [-7.863, 5.107, -8.598], [-4.723, 3.2, -8.629], [-4.723, 5.091, -8.588], [-3.142, 0.574, -7.72], [-0.003, 0.583, -7.717], [-6.293, 0.58, -7.707], [-3.136, 2.541, -7.724], [-0.004, 2.548, -7.722], [-6.298, 2.543, -7.71], [-6.291, 0.008, -5.887], [-6.292, 3.212, -5.907], [-3.143, 0.007, -5.893], [-3.144, 3.21, -5.916], [-9.436, 0.009, -5.893], [-9.437, 3.212, -5.914], [-7.864, 2.55, -4.994], [-7.864, 0.584, -4.994], [-4.718, 2.55, -4.994], [-4.718, 0.584, -4.994], [-1.573, 2.55, -4.994], [-1.573, 0.584, -4.994], [-4.718, 0.012, -3.178], [-4.718, 3.217, -3.178], [-1.573, 0.012, -3.178], [-1.573, 3.217, -3.178], [-7.864, 0.012, -3.178], [-7.864, 3.217, -3.178], [-6.291, 2.55, -2.27], [-6.291, 0.584, -2.27], [-3.145, 2.55, -2.27], [-3.145, 0.584, -2.27], [-9.436, 2.55, -2.27], [-9.436, 0.584, -2.27], [-3.145, 0.012, -0.454], [-3.145, 3.217, -0.454], [-9.436, 0.012, -0.454], [-9.436, 3.217, -0.454], [-6.291, 0.012, -0.454], [-6.291, 3.217, -0.454], [-4.718, 2.55, 0.454], [-4.718, 0.584, 0.454], [-1.573, 2.55, 0.454], [-1.573, 0.584, 0.454], [-7.864, 2.55, 0.454], [-7.864, 0.584, 0.454], [-1.573, 0.012, 2.27], [-1.573, 3.217, 2.27], [-7.864, 0.012, 2.27], [-7.864, 3.217, 2.27], [-4.718, 0.012, 2.27], [-4.718, 3.217, 2.27], [-3.145, 2.55, 3.178], [-3.145, 0.584, 3.178], [-9.436, 2.55, 3.178], [-9.436, 0.584, 3.178], [-6.291, 2.55, 3.178], [-6.291, 0.584, 3.178], [-9.436, 0.012, 4.994], [-9.436, 3.217, 4.994], [-6.291, 0.012, 4.994], [-6.291, 3.217, 4.994], [-3.145, 0.012, 4.994], [-3.145, 3.217, 4.994], [-1.566, 2.553, 5.894], [-1.569, 0.589, 5.9], [-7.862, 2.558, 5.913], [-7.862, 0.589, 5.921], [-4.724, 2.549, 5.887], [-4.726, 0.588, 5.89], [-4.742, 5.098, 7.678], [-1.56, 5.111, 7.699], [-7.858, 5.121, 7.734], [-4.734, 3.209, 7.707], [-1.554, 3.217, 7.723], [-7.856, 3.223, 7.753], [-3.17, 0.573, 8.546], [-3.147, 2.525, 8.565], [-9.432, 0.605, 8.644], [-6.279, 0.589, 8.662], [-9.428, 2.572, 8.662], [-6.281, 2.558, 8.661], [-3.214, 5.048, 10.294], [-3.165, 3.184, 10.36], [-0.014, 0.071, 10.456], [-6.251, 5.117, 10.466], [-9.416, 3.277, 10.507], [-6.24, 3.224, 10.503], [-1.674, 0.64, 11.166], [-7.853, 0.68, 11.35], [-4.658, 0.488, 11.423], [-1.589, 2.709, 11.41], [-4.636, 2.493, 11.455], [-7.826, 2.758, 11.521], [-2.414, 0.577, 13.014], [-7.856, 0.664, 13.371], [-5.162, 4.581, 13.489], [-2.859, 3.124, 13.575], [-5.185, 1.958, 13.967], [-7.502, 3.291, 13.973], [-0.532, 1.887, 14.014], [-0.568, 4.371, 14.083], [-3.805, 4.318, 15.74], [-6.165, 0.455, 15.952], [-8.443, 1.784, 16.158], [-1.442, 3.073, 16.219], [-3.717, 1.768, 16.166], [-1.397, 0.514, 16.247], [-8.472, 4.352, 16.251], [-6.089, 3.028, 16.314], [-9.272, 0.503, 18.502], [-4.558, 3.043, 18.484], [-2.226, 1.774, 18.501], [-6.918, 4.33, 18.494], [-9.302, 3.046, 18.353], [-4.567, 0.469, 18.232], [-2.237, 4.317, 18.474], [-6.924, 1.753, 18.424], [-7.775, 3.032, 20.634], [-3.084, 0.477, 20.71], [-0.691, 4.299, 20.672], [-5.416, 1.732, 20.651], [-7.754, 0.511, 20.947], [-3.088, 3.024, 20.836], [-0.669, 1.744, 20.738], [-5.432, 4.313, 20.808]]}, "structure_relaxed_in_r2scan": {"lattice_angstrom": [[0.0, 5.098, 0.0], [-9.436, 0.0, 0.0], [-0.09, 0.35, 40.486]], "species": ["Rh", "Nb", "Rh", "Nb", "Rh", "Rh", "Rh", "Rh", "Rh", "Rh", "Rh", "Rh", "Rh", "Nb", "Nb", "Ga", "Ga", "Ga", "N", "N", "N", "N", "N", "N", "Al", "Al", "Al", "Ga", "N", "Ga", "N", "N", "Ga", "N", "Al", "N", "Al", "N", "Al", "N", "N", "N", "Ga", "Ga", "Ga", "Al", "N", "Al", "N", "Al", "N", "Ga", "N", "Ga", "N", "Ga", "N", "Al", "N", "Al", "N", "Al", "N", "Ga", "N", "Ga", "N", "Ga", "N", "Al", "N", "Al", "N", "Al", "N", "Ga", "N", "Ga", "N", "Ga", "N", "Al", "N", "Al", "N", "Al", "N", "Ga", "N", "Ga", "N", "Ga", "N", "Al", "N", "Al", "N", "Al", "N", "Ga", "N", "Ga", "N", "Ga", "N", "Al", "Al", "Al", "N", "N", "N", "N", "Ga", "N", "N", "Ga", "Ga", "Al", "N", "Al", "Al", "N", "N", "N", "N", "N", "Ga", "Ga", "Ga", "Nb", "Nb", "Nb", "Rh", "Rh", "Rh", "Rh", "Rh", "Rh", "Rh", "Rh", "Rh", "Rh", "Nb", "Rh", "Nb", "Rh", "Rh", "Rh", "Rh", "Nb", "Nb", "Rh", "Rh", "Rh", "Rh", "Rh", "Rh", "Nb", "Nb", "Rh", "Rh"], "cartesian_positions_angstrom": [[-1.346, 2.642, -17.595], [-6.206, 2.467, -17.593], [-8.49, 3.855, -17.605], [-1.47, 0.156, -17.581], [-3.696, 3.943, -17.417], [-3.903, 1.348, -17.29], [-8.502, 1.276, -17.06], [-6.158, 4.969, -16.791], [-0.483, 3.877, -15.459], [-2.407, 2.26, -15.33], [-4.888, 2.998, -15.215], [-7.521, 3.017, -15.218], [-7.79, 0.431, -14.549], [-4.887, 0.423, -14.436], [-1.546, 0.454, -14.15], [-9.222, 2.749, -13.32], [-3.298, 3.133, -13.268], [-6.275, 2.652, -13.185], [-3.256, 5.172, -13.147], [-6.224, 0.623, -13.055], [-9.419, 0.819, -13.04], [-9.409, 3.277, -11.424], [-6.284, 3.22, -11.345], [-3.162, 3.159, -11.331], [-9.407, 0.059, -11.327], [-6.296, 5.105, -11.297], [-3.165, 5.064, -11.265], [-1.542, 2.542, -10.506], [-1.571, 0.584, -10.439], [-7.871, 2.564, -10.458], [-4.724, 0.568, -10.4], [-7.854, 0.609, -10.404], [-4.726, 2.515, -10.426], [-1.564, 3.205, -8.668], [-1.567, 5.102, -8.621], [-7.864, 3.216, -8.636], [-7.863, 5.111, -8.603], [-4.719, 3.202, -8.62], [-4.721, 5.094, -8.591], [-3.138, 0.577, -7.714], [-0.002, 0.586, -7.712], [-6.292, 0.582, -7.702], [-3.133, 2.541, -7.73], [-0.003, 2.549, -7.726], [-6.295, 2.544, -7.714], [-6.292, 0.008, -5.889], [-6.292, 3.212, -5.903], [-3.143, 0.007, -5.896], [-3.143, 3.209, -5.913], [-9.437, 0.009, -5.896], [-9.437, 3.212, -5.911], [-7.864, 2.55, -4.994], [-7.864, 0.584, -4.994], [-4.718, 2.55, -4.994], [-4.718, 0.584, -4.994], [-1.573, 2.55, -4.994], [-1.573, 0.584, -4.994], [-4.718, 0.012, -3.178], [-4.718, 3.217, -3.178], [-1.573, 0.012, -3.178], [-1.573, 3.217, -3.178], [-7.864, 0.012, -3.178], [-7.864, 3.217, -3.178], [-6.291, 2.55, -2.27], [-6.291, 0.584, -2.27], [-3.145, 2.55, -2.27], [-3.145, 0.584, -2.27], [-9.436, 2.55, -2.27], [-9.436, 0.584, -2.27], [-3.145, 0.012, -0.454], [-3.145, 3.217, -0.454], [-9.436, 0.012, -0.454], [-9.436, 3.217, -0.454], [-6.291, 0.012, -0.454], [-6.291, 3.217, -0.454], [-4.718, 2.55, 0.454], [-4.718, 0.584, 0.454], [-1.573, 2.55, 0.454], [-1.573, 0.584, 0.454], [-7.864, 2.55, 0.454], [-7.864, 0.584, 0.454], [-1.573, 0.012, 2.27], [-1.573, 3.217, 2.27], [-7.864, 0.012, 2.27], [-7.864, 3.217, 2.27], [-4.718, 0.012, 2.27], [-4.718, 3.217, 2.27], [-3.145, 2.55, 3.178], [-3.145, 0.584, 3.178], [-9.436, 2.55, 3.178], [-9.436, 0.584, 3.178], [-6.291, 2.55, 3.178], [-6.291, 0.584, 3.178], [-9.436, 0.012, 4.994], [-9.436, 3.217, 4.994], [-6.291, 0.012, 4.994], [-6.291, 3.217, 4.994], [-3.145, 0.012, 4.994], [-3.145, 3.217, 4.994], [-1.568, 2.552, 5.902], [-1.571, 0.589, 5.896], [-7.864, 2.556, 5.916], [-7.864, 0.59, 5.912], [-4.724, 2.547, 5.891], [-4.725, 0.588, 5.884], [-4.747, 5.097, 7.684], [-1.574, 5.108, 7.706], [-7.872, 5.118, 7.731], [-4.741, 3.206, 7.701], [-1.565, 3.214, 7.721], [-7.868, 3.222, 7.743], [-3.176, 0.573, 8.553], [-3.159, 2.526, 8.582], [-9.446, 0.607, 8.636], [-6.294, 0.588, 8.639], [-9.438, 2.571, 8.666], [-6.292, 2.553, 8.656], [-3.236, 5.048, 10.32], [-3.184, 3.179, 10.37], [-0.037, 0.071, 10.458], [-6.282, 5.11, 10.452], [-9.436, 3.276, 10.496], [-6.26, 3.218, 10.476], [-1.694, 0.626, 11.194], [-7.875, 0.676, 11.334], [-4.703, 0.491, 11.385], [-1.606, 2.705, 11.414], [-4.671, 2.494, 11.47], [-7.839, 2.754, 11.512], [-2.364, 0.6, 13.073], [-7.83, 0.667, 13.34], [-5.088, 4.656, 13.478], [-2.769, 3.188, 13.617], [-5.1, 1.966, 13.949], [-7.378, 3.332, 13.946], [-0.475, 1.937, 13.951], [-0.482, 4.418, 14.093], [-3.801, 4.279, 15.781], [-6.116, 0.491, 15.973], [-8.395, 1.806, 16.072], [-1.432, 3.075, 16.2], [-3.666, 1.737, 16.172], [-1.331, 0.529, 16.269], [-8.418, 4.373, 16.253], [-6.045, 3.041, 16.346], [-9.243, 0.51, 18.52], [-4.541, 3.065, 18.526], [-2.202, 1.787, 18.512], [-6.891, 4.35, 18.512], [-9.277, 3.054, 18.304], [-4.554, 0.489, 18.236], [-2.217, 4.327, 18.448], [-6.923, 1.773, 18.422], [-7.771, 3.041, 20.633], [-3.082, 0.471, 20.703], [-0.691, 4.291, 20.665], [-5.392, 1.727, 20.652], [-7.736, 0.505, 20.974], [-3.065, 3.017, 20.898], [-0.655, 1.743, 20.732], [-5.432, 4.307, 20.895]]}}], "notes_on_the_results": {"notes": ["the search could add or remove atoms at the chemical potentials given, as if from a reservoir, and the interface energy includes what that gained; had the two crystals been their only source, with pure elements left over or the alloy's proportions shifted, the same cells would give 2.42 J/m², or less if those elements reacted in turn"]}, "run_times": ["structure search with the learned potential PET-MAD (161 atoms): 976 s on 16 vCPUs (AMD EPYC).", "r²SCAN relaxation in our DFT code (161 atoms): 559 s on 16 vCPUs (AMD EPYC).", "r²SCAN single point in our DFT code (161 atoms): 1,537 s on 16 vCPUs (AMD EPYC)."]}